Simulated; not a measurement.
{"formula": "Ni2RhPt9", "space_group": "P4/mmm", "property": "magnetocrystalline anisotropy and orbital moments", "method": {"name": "r²SCAN with spin–orbit coupling, in the projected form, by second variation, summed by tetrahedra, without the spins' canting", "program": "dft", "known_error": "On 20 ferromagnetic metals in our tests, given their measured structures and orders, it had the measured easy direction for 16 and the anisotropy constant within a factor of two for 10, but another order can reverse its sign. r²SCAN has no unique form for spins that can tilt. On 60 random magnets with small cells, in the DFT code but with smearing, older PAW data and coarser k-meshes, the spin–orbit part in its multicollinear form, which we trust less, differed from the projected form's by a median of 21%, and had the other sign for 6."}, "notes": ["With so heavy an element, second variation can be a third off a self-consistent result.", "The anisotropy is for 0 K, and includes the dipolar energy. We haven't tested the orbital moments against measurements.", "An element's sites are numbered as they come in the structure.", "The remaining notes are on the crystal's structure and ground state.", "The magnetic orders were compared without spin–orbit coupling, which is strong on Rh, and can change which is lowest.", "r²SCAN can give a metal moments that are too large, or that the real one lacks, and can choose the wrong order."], "values": {"anisotropy_constant_MJ_per_m3": -0.98, "anisotropy_energy_meV_per_magnetic_atom": -0.36, "easy_plane_at_right_angles_to": "c", "direction_is_clear_of_the_k_point_error": true, "field_that_turns_it_out_of_the_plane_T": 6.4, "spin_magnetisation_T": 0.39, "orbital_moments_μB": {"spins along c": {"Ni": 0.004, "Rh": 0.017, "Pt1": 0.077, "Pt2": 0.077, "Pt3": 0.09, "Pt4": 0.077}, "spins along a": {"Ni": -0.017, "Rh": 0.015, "Pt1": 0.084, "Pt2": 0.078, "Pt3": 0.07, "Pt4": 0.09}}}, "structure": {"cell": {"a": 3.874, "c": 11.618}, "sites": [["Ni", "2g", 0, 0, 0.335], ["Rh", "1a", 0, 0, 0], ["Pt", "1c", 0.5, 0.5, 0], ["Pt", "2e", 0, 0.5, 0.5], ["Pt", "2h", 0.5, 0.5, 0.3357], ["Pt", "4i", 0, 0.5, 0.1708]], "relaxed_in": "r²SCAN", "starting_structure": "a calculated one from the Alexandria database"}, "ground_state": {"method": "r²SCAN", "program": "dft", "energy_above_hull_meV_per_atom": 11, "magnetic_order": "ferromagnetic"}, "notes_on_the_results": {"notes": ["Spin–orbit coupling is added to the collinear state by second variation. In r²SCAN the spin moments within atomic spheres are Ni 1.09, Rh 0.95, Pt1 0.36, Pt2 0.27, Pt3 0.30, Pt4 0.36 μB. The magnetic atoms are taken to be those of Ni and Rh.", "The spins lie in the plane at right angles to c. Along c they cost 0.357 meV per magnetic atom more, so K = −0.98 MJ/m³, to within about 0.09 from the k-points and how they are summed.", "In meV per magnetic atom, the energy along a less that along c is made of −0.41 from spin–orbit coupling in second variation with smearing, +0.05 from removing the smearing and +0.00 from the dipolar fields between the atoms (without a sample's shape). Half the change in each element's spin–orbit energy is Ni +0.27, Rh +0.11, Pt −0.95. That splits what two elements cause together equally between them, and would add up to the first part if second order were exact. Here the shares add up to −0.57, which is far from it, so they are at best a rough guide to which element causes the anisotropy.", "Orbital moments are means over a site's atoms, projected on orthogonalised (Löwdin) atomic orbitals, in second variation, and positive where parallel to the atom's spin.", "As a magnet it has no easy axis, and so no magnetic hardness.", "The dipolar part is summed over the spin density of the run without spin–orbit coupling. It leaves out each atom's field on itself, taking an atom to be all the points that lie nearest to it.", "In its projected form, r²SCAN sees the spin density only along the direction that is being tested, so a tilt of the spins away from that direction has no exchange field. Symmetry lets the spins cant when they lie along some of these directions. The projected form leaves out the energy of that canting, which can exceed the whole anisotropy, and reverse its sign.", "By the DFT code's own check, the state without spin–orbit coupling may be unstable. No lower one was sought, and it could have another anisotropy.", "The finest k-mesh has 7,776 points. The directions' energies are summed on it by tetrahedra, which have no smearing but converge more slowly with the k-mesh. The density, the spin and orbital moments and the elements' shares have a Gaussian smearing of 0.1 eV. The PAW data and the cutoff, of 627 eV, are the defaults of the DFT code."]}, "run_times": {"this_property": ["r²SCAN single point (12 atoms, 288 k-points, spin-polarised): 37 s on 8 vCPUs (Intel Xeon).", "NumPy and SciPy, dipolar sum over the spin density: 8 s on 8 vCPUs (Intel Xeon).", "r²SCAN single point with force-theorem magnetic anisotropy, continued from the converged state, 2 runs (12 atoms, 288 k-points, spin-polarised): 4.8 min (2,304-point k-mesh for the non-self-consistent bands) and 10 min (7,776-point k-mesh for the non-self-consistent bands) on 8 vCPUs (Intel Xeon).", "Together these used 2.1 vCPU-hours."]}}